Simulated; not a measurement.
{"material": "amorphous Ti₀.₉Mg₀.₁O₁.₉ on GaN", "family": "amorphous insulators on GaN and silicon carbide", "design": {"channel": "GaN", "host": "Ti", "guest": "Mg", "share": 0.1, "nitrogen": 0}, "what": "one periodic stack of amorphous Ti₀.₉Mg₀.₁O₁.₉ and GaN(0001), with two interfaces", "formula": "Ga120Mg4Ti35H18N120O83", "method": "Quenched from the melt with the learned potential PET-MAD, and partly relaxed in r²SCAN with the channel's inner planes held. The barriers use this stack's line-up, HSE06 edges for the channel, and dielectric-dependent PBE0 edges for the vibrating glass. The channel is two mirrored halves, whose backs are capped with hydrogen and face each other across a gap.", "check_against_measurements": {"summary": "Barriers for holes were compared with 18 photoemission values from three groups, mostly of simple oxides on GaN. A change of insulator within one group's values was 0.63 eV off, against 1.03 eV for predicting no change, but among the metal oxides alone it was hardly better than predicting no change. Barriers for electrons failed the same check (1.6 eV off, no better than no change), and oxynitrides, the interface's own dipole and the other properties are unchecked.", "properties": {"barrier for holes": {"bar": "missed, with an error in a change of 0.63 eV, where 0.5 was allowed and predicting no change gives 1.03", "least_change_taken_as_resolved": "0.65 eV"}}, "failed": {"barrier for electrons": "an error in a change of 1.63 eV, against a bar of 0.50 and 1.60 for predicting no change"}}, "known_limit": "Against 12 measured cases on GaN and SiC, ten of this method's conduction edges were within about 0.8 eV, as often high as low. MgO's was about 3 eV too low, and that of an oxide of Al and Ti 1.5 eV too high. So a change in the barrier for electrons between insulators was no better than predicting none.", "caveats": ["By our own rule, a cell is partly crystallised if its cations' strongest Bragg peak is over half a perfect crystal's. Glassy ones have 0.15 to 0.4 of it, and some lie between.", "The hybrid's gaps of these glasses can miss those of real films by about 2 eV either way. Silica's is 9.9 eV against a measured 8.9 (Afanas'ev and Stesmans, 2000), and MgO's barriers on GaN are 2.3 eV for holes and 0.1 for electrons, against a measured 1.2 and 2.8 (Supardan and colleagues, 2019)."], "against_photoemission": "This very pair wasn't compared. In the check's TiO₂ on GaN, the insulator's conduction edge over the channel's valence edge is 0.53 eV above one group's measured value, and the barrier for holes is 0.34 eV above one group's measured value. This design may miss by another amount.", "quench_ps": 13.8, "partly_crystallised": false, "strongest_bragg_peak_of_the_cations": 0.284, "barriers_ev": {"electrons": 0.72, "holes": 0.776}, "r2scan_gap_at_one_k_point_ev": 2.181, "largest_force_left_ev_angstrom": 0.646, "structure_from_learned_potential": {"lattice_angstrom": [[9.567, 5.524, 0.0], [-9.567, 5.524, 0.0], [0.0, 0.0, 46.173]], "sites_fractional": [["Ga", 0.0001, 0.5042, 0.609], ["Ga", 0.164, 0.8326, 0.6067], ["Ga", 0.0018, 0.0012, 0.6022], ["Ga", 0.1664, 0.3332, 0.6057], ["Ga", 0.3296, 0.6682, 0.6088], ["Ga", 0.331, 0.1648, 0.6095], ["Ga", 0.4956, 0.4969, 0.6075], ["Ga", 0.6633, 0.8323, 0.6065], ["Ga", 0.4952, 0.9986, 0.6087], ["Ga", 0.6688, 0.3357, 0.6075], ["Ga", 0.8321, 0.6662, 0.6086], ["Ga", 0.8351, 0.1663, 0.6088], ["N", 0.1645, 0.6673, 0.5933], ["N", 0.3305, 0.0008, 0.5939], ["N", 0.1708, 0.1689, 0.5919], ["N", 0.3319, 0.5032, 0.5938], ["N", 0.496, 0.8338, 0.594], ["N", 0.4985, 0.33, 0.5944], ["N", 0.6641, 0.6633, 0.5946], ["N", 0.8311, 0.9995, 0.593], ["N", 0.6666, 0.165, 0.5956], ["N", 0.8346, 0.5029, 0.5933], ["N", 0.9961, 0.8298, 0.5926], ["N", 0.9986, 0.3358, 0.5946], ["Ga", 0.1663, 0.6663, 0.5515], ["Ga", 0.333, 0.0006, 0.5517], ["Ga", 0.1688, 0.1677, 0.5504], ["Ga", 0.3335, 0.5012, 0.5515], ["Ga", 0.4985, 0.8333, 0.5517], ["Ga", 0.4995, 0.3323, 0.5519], ["Ga", 0.6668, 0.6658, 0.5518], ["Ga", 0.8323, 0.0002, 0.5509], ["Ga", 0.6666, 0.1662, 0.5523], ["Ga", 0.8342, 0.5009, 0.5516], ["Ga", 0.9993, 0.8315, 0.5508], ["Ga", 0.9994, 0.3341, 0.5519], ["N", 0.0, 0.5, 0.5376], ["N", 0.1667, 0.8333, 0.5376], ["N", 0.0, 0.0, 0.5376], ["N", 0.1667, 0.3333, 0.5376], ["N", 0.3333, 0.6667, 0.5376], ["N", 0.3333, 0.1667, 0.5376], ["N", 0.5, 0.5, 0.5376], ["N", 0.6667, 0.8333, 0.5376], ["N", 0.5, 0.0, 0.5376], ["N", 0.6667, 0.3333, 0.5376], ["N", 0.8333, 0.6667, 0.5376], ["N", 0.8333, 0.1667, 0.5376], ["Ga", 0.0, 0.5, 0.4952], ["Ga", 0.1667, 0.8333, 0.4952], ["Ga", 0.0, 0.0, 0.4952], ["Ga", 0.1667, 0.3333, 0.4952], ["Ga", 0.3333, 0.6667, 0.4952], ["Ga", 0.3333, 0.1667, 0.4952], ["Ga", 0.5, 0.5, 0.4952], ["Ga", 0.6667, 0.8333, 0.4952], ["Ga", 0.5, 0.0, 0.4952], ["Ga", 0.6667, 0.3333, 0.4952], ["Ga", 0.8333, 0.6667, 0.4952], ["Ga", 0.8333, 0.1667, 0.4952], ["N", 0.1667, 0.6667, 0.4813], ["N", 0.3333, 1.0, 0.4813], ["N", 0.1667, 0.1667, 0.4813], ["N", 0.3333, 0.5, 0.4813], ["N", 0.5, 0.8333, 0.4813], ["N", 0.5, 0.3333, 0.4813], ["N", 0.6667, 0.6667, 0.4813], ["N", 0.8333, 1.0, 0.4813], ["N", 0.6667, 0.1667, 0.4813], ["N", 0.8333, 0.5, 0.4813], ["N", 0.0, 0.8333, 0.4813], ["N", 1.0, 0.3333, 0.4813], ["Ga", 0.1667, 0.6667, 0.4389], ["Ga", 0.3333, 1.0, 0.4389], ["Ga", 0.1667, 0.1667, 0.4389], ["Ga", 0.3333, 0.5, 0.4389], ["Ga", 0.5, 0.8333, 0.4389], ["Ga", 0.5, 0.3333, 0.4389], ["Ga", 0.6667, 0.6667, 0.4389], ["Ga", 0.8333, 1.0, 0.4389], ["Ga", 0.6667, 0.1667, 0.4389], ["Ga", 0.8333, 0.5, 0.4389], ["Ga", 0.0, 0.8333, 0.4389], ["Ga", 1.0, 0.3333, 0.4389], ["N", 0.0, 0.5, 0.4251], ["N", 0.1667, 0.8333, 0.4251], ["N", 0.0, 0.0, 0.4251], ["N", 0.1667, 0.3333, 0.4251], ["N", 0.3333, 0.6667, 0.4251], ["N", 0.3333, 0.1667, 0.4251], ["N", 0.5, 0.5, 0.4251], ["N", 0.6667, 0.8333, 0.4251], ["N", 0.5, 0.0, 0.4251], ["N", 0.6667, 0.3333, 0.4251], ["N", 0.8333, 0.6667, 0.4251], ["N", 0.8333, 0.1667, 0.4251], ["Ga", 0.0, 0.5, 0.3827], ["Ga", 0.1667, 0.8333, 0.3827], ["Ga", 0.0, 0.0, 0.3827], ["Ga", 0.1667, 0.3333, 0.3827], ["Ga", 0.3333, 0.6667, 0.3827], ["Ga", 0.3333, 0.1667, 0.3827], ["Ga", 0.5, 0.5, 0.3827], ["Ga", 0.6667, 0.8333, 0.3827], ["Ga", 0.5, 0.0, 0.3827], ["Ga", 0.6667, 0.3333, 0.3827], ["Ga", 0.8333, 0.6667, 0.3827], ["Ga", 0.8333, 0.1667, 0.3827], ["N", 0.1667, 0.6667, 0.3688], ["N", 0.3333, 1.0, 0.3688], ["N", 0.1667, 0.1667, 0.3688], ["N", 0.3333, 0.5, 0.3688], ["N", 0.5, 0.8333, 0.3688], ["N", 0.5, 0.3333, 0.3688], ["N", 0.6667, 0.6667, 0.3688], ["N", 0.8333, 1.0, 0.3688], ["N", 0.6667, 0.1667, 0.3688], ["N", 0.8333, 0.5, 0.3688], ["N", 0.0, 0.8333, 0.3688], ["N", 1.0, 0.3333, 0.3688], ["H", 0.3333, 1.0, 0.3467], ["H", 0.1667, 0.1667, 0.3467], ["H", 0.3333, 0.5, 0.3467], ["H", 0.5, 0.8333, 0.3467], ["H", 0.6667, 0.6667, 0.3467], ["H", 0.6667, 0.1667, 0.3467], ["H", 0.8333, 0.5, 0.3467], ["H", 0.0, 0.8333, 0.3467], ["H", 1.0, 0.3333, 0.3467], ["Ga", 0.9946, 0.4946, 0.9994], ["Ga", 0.1638, 0.8328, 0.0069], ["Ga", 0.9961, 0.0044, 0.9993], ["Ga", 0.1632, 0.3335, 0.9999], ["Ga", 0.335, 0.6693, 0.0001], ["Ga", 0.3281, 0.1703, 0.0013], ["Ga", 0.5006, 0.5013, 0.0011], ["Ga", 0.663, 0.8361, 0.9992], ["Ga", 0.501, 0.0007, 0.0011], ["Ga", 0.6597, 0.3304, 0.001], ["Ga", 0.8278, 0.6678, 0.9989], ["Ga", 0.8267, 0.1699, 0.9971], ["N", 0.1633, 0.6646, 0.0134], ["N", 0.3315, 0.0015, 0.0133], ["N", 0.1607, 0.1654, 0.0148], ["N", 0.3313, 0.5008, 0.0133], ["N", 0.4992, 0.8345, 0.0151], ["N", 0.4956, 0.3323, 0.0158], ["N", 0.6658, 0.6718, 0.0141], ["N", 0.8293, 0.0035, 0.0127], ["N", 0.6643, 0.1672, 0.0149], ["N", 0.8291, 0.5017, 0.0125], ["N", 0.9977, 0.836, 0.0135], ["N", 0.9952, 0.3302, 0.0141], ["Ga", 0.1663, 0.6644, 0.0567], ["Ga", 0.3352, 0.0021, 0.0568], ["Ga", 0.1655, 0.1666, 0.0564], ["Ga", 0.3331, 0.4995, 0.0559], ["Ga", 0.5008, 0.8335, 0.0566], ["Ga", 0.5, 0.3335, 0.0569], ["Ga", 0.6665, 0.6677, 0.0561], ["Ga", 0.8324, 0.0012, 0.0553], ["Ga", 0.6677, 0.1671, 0.0564], ["Ga", 0.8326, 0.5002, 0.0555], ["Ga", 0.9979, 0.834, 0.0567], ["Ga", 0.9988, 0.3317, 0.0558], ["N", 0.0, 0.5, 0.0701], ["N", 0.1667, 0.8333, 0.0701], ["N", 0.0, 0.0, 0.0701], ["N", 0.1667, 0.3333, 0.0701], ["N", 0.3333, 0.6667, 0.0701], ["N", 0.3333, 0.1667, 0.0701], ["N", 0.5, 0.5, 0.0701], ["N", 0.6667, 0.8333, 0.0701], ["N", 0.5, 0.0, 0.0701], ["N", 0.6667, 0.3333, 0.0701], ["N", 0.8333, 0.6667, 0.0701], ["N", 0.8333, 0.1667, 0.0701], ["Ga", 0.0, 0.5, 0.1125], ["Ga", 0.1667, 0.8333, 0.1125], ["Ga", 0.0, 0.0, 0.1125], ["Ga", 0.1667, 0.3333, 0.1125], ["Ga", 0.3333, 0.6667, 0.1125], ["Ga", 0.3333, 0.1667, 0.1125], ["Ga", 0.5, 0.5, 0.1125], ["Ga", 0.6667, 0.8333, 0.1125], ["Ga", 0.5, 0.0, 0.1125], ["Ga", 0.6667, 0.3333, 0.1125], ["Ga", 0.8333, 0.6667, 0.1125], ["Ga", 0.8333, 0.1667, 0.1125], ["N", 0.1667, 0.6667, 0.1264], ["N", 0.3333, 1.0, 0.1264], ["N", 0.1667, 0.1667, 0.1264], ["N", 0.3333, 0.5, 0.1264], ["N", 0.5, 0.8333, 0.1264], ["N", 0.5, 0.3333, 0.1264], ["N", 0.6667, 0.6667, 0.1264], ["N", 0.8333, 1.0, 0.1264], ["N", 0.6667, 0.1667, 0.1264], ["N", 0.8333, 0.5, 0.1264], ["N", 0.0, 0.8333, 0.1264], ["N", 1.0, 0.3333, 0.1264], ["Ga", 0.1667, 0.6667, 0.1687], ["Ga", 0.3333, 1.0, 0.1687], ["Ga", 0.1667, 0.1667, 0.1687], ["Ga", 0.3333, 0.5, 0.1687], ["Ga", 0.5, 0.8333, 0.1687], ["Ga", 0.5, 0.3333, 0.1687], ["Ga", 0.6667, 0.6667, 0.1687], ["Ga", 0.8333, 1.0, 0.1687], ["Ga", 0.6667, 0.1667, 0.1687], ["Ga", 0.8333, 0.5, 0.1687], ["Ga", 0.0, 0.8333, 0.1687], ["Ga", 1.0, 0.3333, 0.1687], ["N", 0.0, 0.5, 0.1826], ["N", 0.1667, 0.8333, 0.1826], ["N", 0.0, 0.0, 0.1826], ["N", 0.1667, 0.3333, 0.1826], ["N", 0.3333, 0.6667, 0.1826], ["N", 0.3333, 0.1667, 0.1826], ["N", 0.5, 0.5, 0.1826], ["N", 0.6667, 0.8333, 0.1826], ["N", 0.5, 0.0, 0.1826], ["N", 0.6667, 0.3333, 0.1826], ["N", 0.8333, 0.6667, 0.1826], ["N", 0.8333, 0.1667, 0.1826], ["Ga", 0.0, 0.5, 0.225], ["Ga", 0.1667, 0.8333, 0.225], ["Ga", 0.0, 0.0, 0.225], ["Ga", 0.1667, 0.3333, 0.225], ["Ga", 0.3333, 0.6667, 0.225], ["Ga", 0.3333, 0.1667, 0.225], ["Ga", 0.5, 0.5, 0.225], ["Ga", 0.6667, 0.8333, 0.225], ["Ga", 0.5, 0.0, 0.225], ["Ga", 0.6667, 0.3333, 0.225], ["Ga", 0.8333, 0.6667, 0.225], ["Ga", 0.8333, 0.1667, 0.225], ["N", 0.1667, 0.6667, 0.2389], ["N", 0.3333, 1.0, 0.2389], ["N", 0.1667, 0.1667, 0.2389], ["N", 0.3333, 0.5, 0.2389], ["N", 0.5, 0.8333, 0.2389], ["N", 0.5, 0.3333, 0.2389], ["N", 0.6667, 0.6667, 0.2389], ["N", 0.8333, 1.0, 0.2389], ["N", 0.6667, 0.1667, 0.2389], ["N", 0.8333, 0.5, 0.2389], ["N", 0.0, 0.8333, 0.2389], ["N", 1.0, 0.3333, 0.2389], ["H", 0.3333, 1.0, 0.2609], ["H", 0.1667, 0.1667, 0.2609], ["H", 0.3333, 0.5, 0.2609], ["H", 0.5, 0.8333, 0.2609], ["H", 0.6667, 0.6667, 0.2609], ["H", 0.6667, 0.1667, 0.2609], ["H", 0.8333, 0.5, 0.2609], ["H", 0.0, 0.8333, 0.2609], ["H", 1.0, 0.3333, 0.2609], ["Ti", 0.008, 0.859, 0.665], ["O", 0.2932, 0.6687, 0.6476], ["O", 0.606, 0.2803, 0.9629], ["O", 0.2451, 0.9972, 0.7474], ["Ti", 0.3206, 0.324, 0.6668], ["O", 0.9557, 0.827, 0.8554], ["O", 0.0382, 0.3801, 0.7434], ["O", 0.9875, 0.4664, 0.9611], ["O", 0.5343, 0.9974, 0.9101], ["O", 0.2231, 0.3905, 0.8039], ["O", 0.6931, 0.3348, 0.8007], ["Ti", 0.1753, 0.6644, 0.6743], ["O", 0.8511, 0.8586, 0.8026], ["O", 0.3925, 0.7488, 0.9052], ["Ti", 0.9441, 0.3431, 0.9321], ["O", 0.9287, 0.8969, 0.9058], ["Mg", 0.5073, 0.4596, 0.8377], ["O", 0.872, 0.1592, 0.6481], ["Ti", 0.1991, 0.3895, 0.7224], ["O", 0.7703, 0.2794, 0.9104], ["O", 0.9944, 0.6546, 0.6974], ["O", 0.7738, 0.9351, 0.8541], ["O", 0.5577, 0.3671, 0.8673], ["Mg", 0.1103, 0.9315, 0.8869], ["O", 0.1674, 0.5384, 0.7011], ["Ti", 0.1041, 0.173, 0.9358], ["O", 0.4916, 0.1627, 0.6988], ["O", 0.5421, 0.4789, 0.7975], ["O", 0.0842, 0.6951, 0.8303], ["O", 0.54, 0.4898, 0.9634], ["Ti", 0.6396, 0.2928, 0.7202], ["O", 0.6604, 0.1678, 0.7428], ["Ti", 0.7912, 0.8097, 0.8734], ["O", 0.8845, 0.9448, 0.6839], ["O", 0.1494, 0.3171, 0.9607], ["Ti", 0.9716, 0.5043, 0.727], ["O", 0.3119, 0.192, 0.962], ["O", 0.6452, 0.632, 0.8599], ["O", 0.0098, 0.1777, 0.842], ["Ti", 0.6175, 0.1517, 0.9351], ["O", 0.3813, 0.4159, 0.704], ["O", 0.1313, 0.6858, 0.7451], ["O", 0.7381, 0.0771, 0.8082], ["Ti", 0.8202, 0.8345, 0.9391], ["O", 0.7455, 0.929, 0.7508], ["O", 0.3123, 0.1972, 0.7917], ["Ti", 0.4722, 0.324, 0.9449], ["O", 0.1659, 0.7762, 0.8891], ["O", 0.1276, 0.9518, 0.6943], ["O", 0.8464, 0.6131, 0.7999], ["Ti", 0.1719, 0.0722, 0.7752], ["O", 0.4456, 0.0278, 0.8078], ["Mg", 0.9055, 0.4781, 0.8149], ["O", 0.3664, 0.708, 0.9617], ["O", 0.144, 0.9205, 0.803], ["Ti", 0.2892, 0.8569, 0.8159], ["O", 0.8557, 0.6842, 0.6499], ["Ti", 0.0732, 0.5843, 0.8731], ["Ti", 0.6915, 0.8578, 0.6818], ["Ti", 0.629, 0.99, 0.7365], ["O", 0.4303, 0.3996, 0.9117], ["O", 0.9701, 0.3563, 0.8011], ["O", 0.151, 0.8413, 0.6469], ["O", 0.9801, 0.0112, 0.9588], ["Ti", 0.3707, 0.2184, 0.8847], ["O", 0.4526, 0.8519, 0.7439], ["Ti", 0.8343, 0.5018, 0.67], ["O", 0.4504, 0.457, 0.6461], ["O", 0.4611, 0.0049, 0.6478], ["O", 0.0022, 0.5334, 0.6491], ["O", 0.9761, 0.8526, 0.747], ["Ti", 0.6833, 0.4757, 0.7784], ["O", 0.6882, 0.6354, 0.7526], ["Ti", 0.1266, 0.8486, 0.7273], ["O", 0.8476, 0.7195, 0.9605], ["Ti", 0.0607, 0.301, 0.7796], ["O", 0.3017, 0.7351, 0.7925], ["O", 0.2017, 0.1378, 0.9061], ["O", 0.8326, 0.4738, 0.7498], ["O", 0.5003, 0.2133, 0.9144], ["O", 0.1596, 0.4982, 0.8566], ["Ti", 0.7206, 0.3562, 0.8789], ["O", 0.644, 0.8255, 0.6453], ["Mg", 0.3647, 0.3891, 0.776], ["O", 0.7108, 0.3793, 0.6457], ["Ti", 0.9791, 0.7761, 0.8187], ["O", 0.5552, 0.3697, 0.7454], ["O", 0.7314, 0.5027, 0.9065], ["O", 0.3708, 0.8364, 0.8486], ["Ti", 0.6271, 0.1566, 0.8163], ["O", 0.315, 0.3301, 0.8562], ["Ti", 0.6008, 0.5376, 0.8965], ["O", 0.646, 0.9799, 0.6983], ["O", 0.3285, 0.166, 0.6518], ["Ti", 0.8123, 0.8186, 0.7631], ["Ti", 0.9956, 0.1313, 0.6663], ["O", 0.6727, 0.4785, 0.6965], ["O", 0.6102, 0.6953, 0.7019], ["Ti", 0.1684, 0.3471, 0.8422], ["Ti", 0.5747, 0.5317, 0.7177], ["O", 0.6763, 0.7287, 0.9099], ["O", 0.7951, 0.1859, 0.9578], ["O", 0.0334, 0.01, 0.6419], ["O", 0.0076, 0.1114, 0.7868], ["O", 0.1644, 0.2949, 0.6447], ["Ti", 0.868, 0.0366, 0.8201], ["O", 0.1968, 0.2709, 0.7508], ["O", 0.8802, 0.476, 0.8587], ["O", 0.3228, 0.0429, 0.8735], ["O", 0.332, 0.5446, 0.7501], ["O", 0.5098, 0.9908, 0.9615], ["Ti", 0.363, 0.8773, 0.8855], ["Ti", 0.4946, 0.8313, 0.9381], ["O", 0.1148, 0.2425, 0.6952], ["O", 0.6549, 0.2009, 0.854], ["O", 0.666, 0.8481, 0.958], ["O", 0.8307, 0.376, 0.6994], ["Ti", 0.3024, 0.6933, 0.7546], ["Ti", 0.3598, 0.0192, 0.6752], ["O", 0.0001, 0.2216, 0.9154], ["O", 0.2811, 0.8442, 0.695], ["O", 0.0295, 0.4918, 0.9058]]}, "structure_after_r2scan": {"lattice_angstrom": [[9.567, 5.524, 0.0], [-9.567, 5.524, 0.0], [0.0, 0.0, 46.173]], "sites_fractional": [["Ga", 0.0042, 0.5071, 0.6083], ["Ga", 0.169, 0.8343, 0.6061], ["Ga", 0.0077, 0.0026, 0.6034], ["Ga", 0.1723, 0.335, 0.6057], ["Ga", 0.3347, 0.6697, 0.6079], ["Ga", 0.3355, 0.1675, 0.6096], ["Ga", 0.5013, 0.4998, 0.607], ["Ga", 0.6683, 0.8343, 0.6068], ["Ga", 0.5, 0.0011, 0.6092], ["Ga", 0.6732, 0.3381, 0.6077], ["Ga", 0.8367, 0.6697, 0.6077], ["Ga", 0.8428, 0.1672, 0.6098], ["N", 0.1694, 0.6691, 0.5928], ["N", 0.3357, 0.0036, 0.594], ["N", 0.1752, 0.1705, 0.5918], ["N", 0.3368, 0.5048, 0.5935], ["N", 0.5015, 0.8366, 0.5942], ["N", 0.5031, 0.332, 0.5943], ["N", 0.6685, 0.6663, 0.5941], ["N", 0.8371, 0.0009, 0.5933], ["N", 0.6732, 0.1673, 0.5962], ["N", 0.8383, 0.5049, 0.593], ["N", 0.0017, 0.8324, 0.5923], ["N", 0.0038, 0.3379, 0.5949], ["Ga", 0.1667, 0.6665, 0.5512], ["Ga", 0.3338, 0.0012, 0.5518], ["Ga", 0.169, 0.1676, 0.5505], ["Ga", 0.3339, 0.5012, 0.5514], ["Ga", 0.4995, 0.8338, 0.5518], ["Ga", 0.5, 0.3325, 0.5519], ["Ga", 0.6672, 0.6664, 0.5516], ["Ga", 0.8333, 0.0005, 0.5512], ["Ga", 0.6676, 0.1665, 0.5527], ["Ga", 0.8344, 0.501, 0.5514], ["Ga", 0.9999, 0.8322, 0.5507], ["Ga", 0.0, 0.3341, 0.5521], ["N", 0.0, 0.5, 0.5376], ["N", 0.1667, 0.8333, 0.5376], ["N", 0.0, 0.0, 0.5376], ["N", 0.1667, 0.3333, 0.5376], ["N", 0.3333, 0.6667, 0.5376], ["N", 0.3333, 0.1667, 0.5376], ["N", 0.5, 0.5, 0.5376], ["N", 0.6667, 0.8333, 0.5376], ["N", 0.5, 0.0, 0.5376], ["N", 0.6667, 0.3333, 0.5376], ["N", 0.8333, 0.6667, 0.5376], ["N", 0.8333, 0.1667, 0.5376], ["Ga", 0.0, 0.5, 0.4952], ["Ga", 0.1667, 0.8333, 0.4952], ["Ga", 0.0, 0.0, 0.4952], ["Ga", 0.1667, 0.3333, 0.4952], ["Ga", 0.3333, 0.6667, 0.4952], ["Ga", 0.3333, 0.1667, 0.4952], ["Ga", 0.5, 0.5, 0.4952], ["Ga", 0.6667, 0.8333, 0.4952], ["Ga", 0.5, 0.0, 0.4952], ["Ga", 0.6667, 0.3333, 0.4952], ["Ga", 0.8333, 0.6667, 0.4952], ["Ga", 0.8333, 0.1667, 0.4952], ["N", 0.1667, 0.6667, 0.4813], ["N", 0.3333, 1.0, 0.4813], ["N", 0.1667, 0.1667, 0.4813], ["N", 0.3333, 0.5, 0.4813], ["N", 0.5, 0.8333, 0.4813], ["N", 0.5, 0.3333, 0.4813], ["N", 0.6667, 0.6667, 0.4813], ["N", 0.8333, 1.0, 0.4813], ["N", 0.6667, 0.1667, 0.4813], ["N", 0.8333, 0.5, 0.4813], ["N", 0.0, 0.8333, 0.4813], ["N", 1.0, 0.3333, 0.4813], ["Ga", 0.1667, 0.6667, 0.4389], ["Ga", 0.3333, 1.0, 0.4389], ["Ga", 0.1667, 0.1667, 0.4389], ["Ga", 0.3333, 0.5, 0.4389], ["Ga", 0.5, 0.8333, 0.4389], ["Ga", 0.5, 0.3333, 0.4389], ["Ga", 0.6667, 0.6667, 0.4389], ["Ga", 0.8333, 1.0, 0.4389], ["Ga", 0.6667, 0.1667, 0.4389], ["Ga", 0.8333, 0.5, 0.4389], ["Ga", 0.0, 0.8333, 0.4389], ["Ga", 1.0, 0.3333, 0.4389], ["N", 0.0, 0.5, 0.4251], ["N", 0.1667, 0.8333, 0.4251], ["N", 0.0, 0.0, 0.4251], ["N", 0.1667, 0.3333, 0.4251], ["N", 0.3333, 0.6667, 0.4251], ["N", 0.3333, 0.1667, 0.4251], ["N", 0.5, 0.5, 0.4251], ["N", 0.6667, 0.8333, 0.4251], ["N", 0.5, 0.0, 0.4251], ["N", 0.6667, 0.3333, 0.4251], ["N", 0.8333, 0.6667, 0.4251], ["N", 0.8333, 0.1667, 0.4251], ["Ga", 0.0, 0.5, 0.3827], ["Ga", 0.1667, 0.8333, 0.3827], ["Ga", 0.0, 0.0, 0.3827], ["Ga", 0.1667, 0.3333, 0.3827], ["Ga", 0.3333, 0.6667, 0.3827], ["Ga", 0.3333, 0.1667, 0.3827], ["Ga", 0.5, 0.5, 0.3827], ["Ga", 0.6667, 0.8333, 0.3827], ["Ga", 0.5, 0.0, 0.3827], ["Ga", 0.6667, 0.3333, 0.3827], ["Ga", 0.8333, 0.6667, 0.3827], ["Ga", 0.8333, 0.1667, 0.3827], ["N", 0.1667, 0.6667, 0.3688], ["N", 0.3333, 1.0, 0.3688], ["N", 0.1667, 0.1667, 0.3688], ["N", 0.3333, 0.5, 0.3688], ["N", 0.5, 0.8333, 0.3688], ["N", 0.5, 0.3333, 0.3688], ["N", 0.6667, 0.6667, 0.3688], ["N", 0.8333, 1.0, 0.3688], ["N", 0.6667, 0.1667, 0.3688], ["N", 0.8333, 0.5, 0.3688], ["N", 0.0, 0.8333, 0.3688], ["N", 1.0, 0.3333, 0.3688], ["H", 0.3333, 1.0, 0.3467], ["H", 0.1667, 0.1667, 0.3467], ["H", 0.3333, 0.5, 0.3467], ["H", 0.5, 0.8333, 0.3467], ["H", 0.6667, 0.6667, 0.3467], ["H", 0.6667, 0.1667, 0.3467], ["H", 0.8333, 0.5, 0.3467], ["H", 0.0, 0.8333, 0.3467], ["H", 1.0, 0.3333, 0.3467], ["Ga", 0.9937, 0.4923, 0.9992], ["Ga", 0.1637, 0.831, 0.0066], ["Ga", 0.9959, 0.0004, 0.9995], ["Ga", 0.1592, 0.3297, 0.9984], ["Ga", 0.3349, 0.667, 0.9998], ["Ga", 0.3271, 0.1687, 0.0012], ["Ga", 0.501, 0.4984, 0.0005], ["Ga", 0.6642, 0.8331, 0.999], ["Ga", 0.5017, 0.998, 0.0011], ["Ga", 0.6597, 0.3269, 0.0013], ["Ga", 0.8281, 0.664, 0.9992], ["Ga", 0.8273, 0.1665, 0.9982], ["N", 0.1633, 0.6627, 0.0132], ["N", 0.3318, 0.0001, 0.0131], ["N", 0.1596, 0.1645, 0.0143], ["N", 0.3296, 0.4962, 0.0124], ["N", 0.5, 0.8315, 0.0151], ["N", 0.4953, 0.3298, 0.0157], ["N", 0.6658, 0.6687, 0.0139], ["N", 0.8298, 1.0, 0.0129], ["N", 0.6644, 0.1642, 0.0153], ["N", 0.8288, 0.4983, 0.0129], ["N", 0.9973, 0.833, 0.0138], ["N", 0.9953, 0.3289, 0.0143], ["Ga", 0.1663, 0.664, 0.0565], ["Ga", 0.3353, 0.0021, 0.0566], ["Ga", 0.1652, 0.1669, 0.0561], ["Ga", 0.3325, 0.4986, 0.0553], ["Ga", 0.501, 0.8331, 0.0565], ["Ga", 0.4999, 0.3333, 0.0568], ["Ga", 0.6664, 0.6674, 0.0559], ["Ga", 0.8323, 0.0005, 0.0554], ["Ga", 0.6676, 0.1668, 0.0566], ["Ga", 0.8326, 0.4998, 0.0556], ["Ga", 0.9978, 0.8336, 0.0567], ["Ga", 0.9991, 0.3317, 0.0558], ["N", 0.0, 0.5, 0.0701], ["N", 0.1667, 0.8333, 0.0701], ["N", 0.0, 0.0, 0.0701], ["N", 0.1667, 0.3333, 0.0701], ["N", 0.3333, 0.6667, 0.0701], ["N", 0.3333, 0.1667, 0.0701], ["N", 0.5, 0.5, 0.0701], ["N", 0.6667, 0.8333, 0.0701], ["N", 0.5, 0.0, 0.0701], ["N", 0.6667, 0.3333, 0.0701], ["N", 0.8333, 0.6667, 0.0701], ["N", 0.8333, 0.1667, 0.0701], ["Ga", 0.0, 0.5, 0.1125], ["Ga", 0.1667, 0.8333, 0.1125], ["Ga", 0.0, 0.0, 0.1125], ["Ga", 0.1667, 0.3333, 0.1125], ["Ga", 0.3333, 0.6667, 0.1125], ["Ga", 0.3333, 0.1667, 0.1125], ["Ga", 0.5, 0.5, 0.1125], ["Ga", 0.6667, 0.8333, 0.1125], ["Ga", 0.5, 0.0, 0.1125], ["Ga", 0.6667, 0.3333, 0.1125], ["Ga", 0.8333, 0.6667, 0.1125], ["Ga", 0.8333, 0.1667, 0.1125], ["N", 0.1667, 0.6667, 0.1264], ["N", 0.3333, 1.0, 0.1264], ["N", 0.1667, 0.1667, 0.1264], ["N", 0.3333, 0.5, 0.1264], ["N", 0.5, 0.8333, 0.1264], ["N", 0.5, 0.3333, 0.1264], ["N", 0.6667, 0.6667, 0.1264], ["N", 0.8333, 1.0, 0.1264], ["N", 0.6667, 0.1667, 0.1264], ["N", 0.8333, 0.5, 0.1264], ["N", 0.0, 0.8333, 0.1264], ["N", 1.0, 0.3333, 0.1264], ["Ga", 0.1667, 0.6667, 0.1687], ["Ga", 0.3333, 1.0, 0.1687], ["Ga", 0.1667, 0.1667, 0.1687], ["Ga", 0.3333, 0.5, 0.1687], ["Ga", 0.5, 0.8333, 0.1687], ["Ga", 0.5, 0.3333, 0.1687], ["Ga", 0.6667, 0.6667, 0.1687], ["Ga", 0.8333, 1.0, 0.1687], ["Ga", 0.6667, 0.1667, 0.1687], ["Ga", 0.8333, 0.5, 0.1687], ["Ga", 0.0, 0.8333, 0.1687], ["Ga", 1.0, 0.3333, 0.1687], ["N", 0.0, 0.5, 0.1826], ["N", 0.1667, 0.8333, 0.1826], ["N", 0.0, 0.0, 0.1826], ["N", 0.1667, 0.3333, 0.1826], ["N", 0.3333, 0.6667, 0.1826], ["N", 0.3333, 0.1667, 0.1826], ["N", 0.5, 0.5, 0.1826], ["N", 0.6667, 0.8333, 0.1826], ["N", 0.5, 0.0, 0.1826], ["N", 0.6667, 0.3333, 0.1826], ["N", 0.8333, 0.6667, 0.1826], ["N", 0.8333, 0.1667, 0.1826], ["Ga", 0.0, 0.5, 0.225], ["Ga", 0.1667, 0.8333, 0.225], ["Ga", 0.0, 0.0, 0.225], ["Ga", 0.1667, 0.3333, 0.225], ["Ga", 0.3333, 0.6667, 0.225], ["Ga", 0.3333, 0.1667, 0.225], ["Ga", 0.5, 0.5, 0.225], ["Ga", 0.6667, 0.8333, 0.225], ["Ga", 0.5, 0.0, 0.225], ["Ga", 0.6667, 0.3333, 0.225], ["Ga", 0.8333, 0.6667, 0.225], ["Ga", 0.8333, 0.1667, 0.225], ["N", 0.1667, 0.6667, 0.2389], ["N", 0.3333, 1.0, 0.2389], ["N", 0.1667, 0.1667, 0.2389], ["N", 0.3333, 0.5, 0.2389], ["N", 0.5, 0.8333, 0.2389], ["N", 0.5, 0.3333, 0.2389], ["N", 0.6667, 0.6667, 0.2389], ["N", 0.8333, 1.0, 0.2389], ["N", 0.6667, 0.1667, 0.2389], ["N", 0.8333, 0.5, 0.2389], ["N", 0.0, 0.8333, 0.2389], ["N", 1.0, 0.3333, 0.2389], ["H", 0.3333, 1.0, 0.2609], ["H", 0.1667, 0.1667, 0.2609], ["H", 0.3333, 0.5, 0.2609], ["H", 0.5, 0.8333, 0.2609], ["H", 0.6667, 0.6667, 0.2609], ["H", 0.6667, 0.1667, 0.2609], ["H", 0.8333, 0.5, 0.2609], ["H", 0.0, 0.8333, 0.2609], ["H", 1.0, 0.3333, 0.2609], ["Ti", 0.0236, 0.8529, 0.6667], ["O", 0.3032, 0.6709, 0.6468], ["O", 0.6102, 0.2738, 0.9634], ["O", 0.2588, 0.9817, 0.748], ["Ti", 0.3426, 0.3334, 0.6667], ["O", 0.976, 0.8056, 0.8569], ["O", 0.0625, 0.3846, 0.7441], ["O", 0.9841, 0.4591, 0.9611], ["O", 0.5449, 0.9872, 0.9109], ["O", 0.2692, 0.3788, 0.804], ["O", 0.7292, 0.32, 0.8002], ["Ti", 0.1836, 0.6742, 0.6714], ["O", 0.9013, 0.8595, 0.801], ["O", 0.4143, 0.7377, 0.9054], ["Ti", 0.9635, 0.3271, 0.9354], ["O", 0.9445, 0.8821, 0.9064], ["Mg", 0.5251, 0.4431, 0.8385], ["O", 0.8961, 0.1587, 0.648], ["Ti", 0.2303, 0.4172, 0.7207], ["O", 0.7832, 0.2648, 0.9118], ["O", 0.0065, 0.7011, 0.6926], ["O", 0.7989, 0.916, 0.8512], ["O", 0.5761, 0.3489, 0.8681], ["Mg", 0.1277, 0.9143, 0.8882], ["O", 0.1522, 0.5354, 0.6977], ["Ti", 0.1046, 0.1524, 0.9346], ["O", 0.5145, 0.1692, 0.699], ["O", 0.5681, 0.4507, 0.7989], ["O", 0.1048, 0.6684, 0.8322], ["O", 0.5403, 0.4824, 0.9631], ["Ti", 0.668, 0.3026, 0.7196], ["O", 0.7061, 0.1855, 0.7404], ["Ti", 0.8115, 0.7945, 0.8731], ["O", 0.9115, 0.9478, 0.6846], ["O", 0.1187, 0.3006, 0.9592], ["Ti", 0.9951, 0.4949, 0.7274], ["O", 0.3087, 0.193, 0.962], ["O", 0.6689, 0.6161, 0.8595], ["O", 0.0414, 0.1577, 0.8413], ["Ti", 0.6266, 0.1438, 0.9356], ["O", 0.4087, 0.4302, 0.703], ["O", 0.1368, 0.6868, 0.7414], ["O", 0.7715, 0.0732, 0.808], ["Ti", 0.8276, 0.8212, 0.9387], ["O", 0.7634, 0.9265, 0.7524], ["O", 0.3103, 0.1581, 0.7914], ["Ti", 0.4764, 0.3154, 0.9452], ["O", 0.1854, 0.7579, 0.8898], ["O", 0.168, 0.9765, 0.692], ["O", 0.8709, 0.5948, 0.8017], ["Ti", 0.1667, 0.0217, 0.7779], ["O", 0.4738, 0.0152, 0.8082], ["Mg", 0.9359, 0.4586, 0.8166], ["O", 0.3666, 0.7, 0.9615], ["O", 0.1701, 0.8913, 0.805], ["Ti", 0.3196, 0.8454, 0.8159], ["O", 0.8608, 0.6897, 0.6482], ["Ti", 0.097, 0.564, 0.8749], ["Ti", 0.7187, 0.8627, 0.6818], ["Ti", 0.662, 0.0031, 0.7364], ["O", 0.4466, 0.3891, 0.9109], ["O", 0.0234, 0.3536, 0.8046], ["O", 0.162, 0.8349, 0.6462], ["O", 0.9849, 0.9954, 0.9591], ["Ti", 0.3838, 0.2034, 0.8848], ["O", 0.4812, 0.8964, 0.7447], ["Ti", 0.844, 0.5153, 0.6686], ["O", 0.4687, 0.4696, 0.6459], ["O", 0.4683, 0.0053, 0.6483], ["O", 0.0095, 0.5427, 0.648], ["O", 0.9962, 0.8614, 0.7446], ["Ti", 0.7146, 0.4632, 0.7793], ["O", 0.7111, 0.6314, 0.7548], ["Ti", 0.142, 0.852, 0.7234], ["O", 0.85, 0.7046, 0.9604], ["Ti", 0.1073, 0.3029, 0.7791], ["O", 0.3196, 0.7295, 0.7892], ["O", 0.2131, 0.123, 0.906], ["O", 0.8485, 0.4683, 0.7491], ["O", 0.5056, 0.1985, 0.9161], ["O", 0.1864, 0.4832, 0.8575], ["Ti", 0.7429, 0.3424, 0.8798], ["O", 0.6626, 0.8315, 0.6457], ["Mg", 0.4025, 0.3424, 0.7754], ["O", 0.7187, 0.3863, 0.6457], ["Ti", 0.0034, 0.7496, 0.8214], ["O", 0.5731, 0.3661, 0.7459], ["O", 0.753, 0.4908, 0.9066], ["O", 0.3945, 0.8178, 0.8489], ["Ti", 0.656, 0.1443, 0.817], ["O", 0.3343, 0.313, 0.8564], ["Ti", 0.6217, 0.5238, 0.8963], ["O", 0.6751, 0.9848, 0.6983], ["O", 0.3517, 0.1775, 0.6515], ["Ti", 0.834, 0.8166, 0.7627], ["Ti", 0.0235, 0.1363, 0.6667], ["O", 0.6932, 0.486, 0.6974], ["O", 0.6421, 0.7043, 0.7034], ["Ti", 0.1931, 0.3355, 0.8406], ["Ti", 0.5968, 0.5385, 0.7191], ["O", 0.6912, 0.7142, 0.9092], ["O", 0.8014, 0.1743, 0.9589], ["O", 0.0561, 0.013, 0.642], ["O", 0.0392, 0.1106, 0.7834], ["O", 0.1852, 0.2999, 0.6442], ["Ti", 0.9013, 0.0289, 0.8189], ["O", 0.2522, 0.324, 0.7502], ["O", 0.9045, 0.4582, 0.86], ["O", 0.3382, 0.0259, 0.8744], ["O", 0.3549, 0.5957, 0.7379], ["O", 0.5147, 0.9841, 0.9621], ["Ti", 0.3813, 0.8633, 0.8853], ["Ti", 0.5024, 0.8237, 0.9389], ["O", 0.145, 0.2554, 0.6948], ["O", 0.6796, 0.1871, 0.8545], ["O", 0.6711, 0.8366, 0.9577], ["O", 0.8576, 0.3955, 0.6979], ["Ti", 0.3245, 0.7301, 0.7498], ["Ti", 0.3761, 0.0283, 0.6766], ["O", 0.9938, 0.1844, 0.9143], ["O", 0.295, 0.8444, 0.6957], ["O", 0.051, 0.4644, 0.907]]}, "definitions": "The barrier for holes is the channel's valence edge less the insulator's, and that for electrons is the insulator's conduction edge less the channel's. By our own rule, the glass's valence edge passes over one filled level for every 20 anions, which in oxides usually puts it 0.2 to 0.7 eV under the highest, and with nitrogen can put it further. Its conduction edge passes over up to as many empty levels that are spread over fewer than ten atoms.", "run_times": ["r²SCAN and HSE06 on the channel's crystal (4 atoms): 11 s on 16 vCPUs (Intel Xeon).", "melt, quench and vibrations of the glass with PET-MAD, 6 runs (107 atoms): 1,479 to 1,655 s each on 4 vCPUs (Intel Xeon).", "r²SCAN relaxation of the glass in the DFT code, 6 runs (107 atoms): 259 to 1,138 s each on 16 vCPUs (Intel Xeon).", "levels of the glass in the DFT code, once with HSE06 and twice with dielectric-dependent PBE0, 6 runs (107 atoms): 349 to 669 s each on 16 vCPUs (AMD EPYC, Intel Xeon).", "melt and quench of the insulator on the channel with PET-MAD, 10 runs (290 atoms): 891 to 1,621 s each on 16 vCPUs (AMD EPYC, Intel Xeon).", "r²SCAN relaxation of the stack in the DFT code, 10 runs (380 atoms): 381 to 941 s each on 16 vCPUs (AMD EPYC, Intel Xeon)."]}